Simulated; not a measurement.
{"material": "amorphous In₂Si₂O₇ on monolayer WSe₂", "family": "amorphous insulators on monolayer channels", "design": {"channel": "WSe2", "host": "Si", "guest": "In", "share": 0.5, "nitrogen": 0}, "what": "one periodic stack of amorphous In₂Si₂O₇ and monolayer WSe₂, with two interfaces", "formula": "In26W12H8O95Se24Si26", "method": "A stack is periodic, with one perfect trigonal prismatic sheet of 12 formula units between the two faces of a film of the insulator. The film was melted and quenched alone by the learned potential PET-MAD, with every mass set to 25 u, and four hydrogens on each face, which extra anions balance (two H₂O in an oxide). Restraints kept it within 21 Å, the anions apart, and each hydrogen on an anion near its face. That potential, with D3's dispersion, laid the sheet on the film and set the stack's height. Then r²SCAN+rVV10 relaxed its atoms for up to about eight steps at Γ, and r²SCAN at one other k-point lined up the sheet and the film's middle by the potentials at their atoms. The insulator's edges are medians over 6 cells of the glass alone, which PET-MAD quenched and r²SCAN relaxed. They are from PBE0 with 1/ε∞ of exact exchange, in one snapshot of PET-MAD's zero-point and 300 K vibrations. The sheet is cut from the 2H crystal, as r²SCAN+rVV10 relaxes that. Its edges are the free sheet's in HSE06, each moved as spin–orbit coupling moves r²SCAN's. The code is our DFT code, but for the crystal, the spin–orbit shifts and the glass's ε∞, which are VASP's.", "check_against_measurements": {"summary": "This method failed its check, against 20 barriers for holes by photoemission on MoS₂ and WS₂ of one or more layers. A change of insulator was 1.31 eV off (root mean square), where 0.5 was allowed and predicting no change gives 1.28. The values were 1.0 eV off, and the worst, one each of TiO₂ and ZnO, 2.5 eV. Three changes of channel on silica were 0.95 eV off, against 0.57. Six conduction edges by internal photoemission were from 0.4 eV too low to 1.4 eV too high. These figures are from before hydrogen was tethered to the anions in the melt. The channel's gap, which the barrier for electrons subtracts, is unchecked, as are the density, the permittivity and the bonds.", "properties": {}}, "caveats": ["The barriers rest on the dipoles of the film's faces, which the potential and the assumed amount of hydrogen set, and the standard errors leave that out. The potential feels no long-range field, and nothing keeps a film unpolarised. So a stack's barriers are for the film's middle, between faces whose own can differ by 2 eV. An insulator that is grown on a sheet may meet it quite differently, and its screening of the sheet's gap isn't included.", "A stack has a gap if r²SCAN gives it over 0.3 eV at its one k-point. The others are averaged in, and the mean is unsound if they are the majority.", "By our own rule, a cell is partly crystallised if its cations' strongest Bragg peak is over half a perfect crystal's. Glassy ones have 0.15 to 0.4 of it, and some lie between.", "The hybrid's gaps of these glasses can miss those of real films by about 2 eV either way. Silica's is 9.9 eV against a measured 8.9 (Afanas'ev and Stesmans, 2000).", "The quick quench leaves defects in some films, such as molecules of water, or silicon with under four anions."], "against_photoemission": "This very pair wasn't compared. In the check's SiO₂ on multilayer WSe₂, the insulator's conduction edge over the channel's valence edge is 0.41 eV below one group's measured value. This design may miss by another amount.", "this_stack": {"electron_barrier_ev": -0.545, "hole_barrier_ev": 3.986, "r2scan_gap_at_one_k_point_ev": 1.088}, "mean_of_all_stacks": {"electron_barrier_ev": -0.42, "hole_barrier_ev": 3.853, "percent_with_a_gap": 93.75}, "partly_crystallised": false, "strongest_bragg_peak_of_the_cations": 0.169, "closest_pair_across_without_hydrogen": {"atoms": "Se–O", "angstrom": 2.94}, "hydrogens_on_no_anion": 0, "oxygens_with_two_or_more_hydrogens": 1, "silicons_with_under_four_anions": 0, "quench_ps": 14.4, "structure_from_learned_potential": {"lattice_angstrom": [[11.424, 0.0, 0.0], [-5.712, 9.894, 0.0], [0.0, 0.0, 26.58]], "sites_fractional": [["W", 0.159, 0.637, 0.0642], ["Se", 0.8242, 0.3019, 0.0011], ["Se", 0.8263, 0.3029, 0.1259], ["W", 0.3245, 0.9685, 0.0645], ["Se", 0.9918, 0.6359, 0.0014], ["Se", 0.9921, 0.6363, 0.1265], ["W", 0.1576, 0.135, 0.0634], ["Se", 0.8254, 0.8018, 0.0012], ["Se", 0.8267, 0.8038, 0.1261], ["W", 0.3267, 0.4696, 0.0643], ["Se", 0.9919, 0.1359, 0.0006], ["Se", 0.9908, 0.1357, 0.1259], ["W", 0.4919, 0.802, 0.064], ["Se", 0.16, 0.4689, 0.0023], ["Se", 0.1583, 0.4696, 0.1261], ["W", 0.4914, 0.3021, 0.0646], ["Se", 0.1596, 0.9691, 0.0012], ["Se", 0.1577, 0.9695, 0.1268], ["W", 0.6597, 0.6358, 0.0645], ["Se", 0.3264, 0.303, 0.0015], ["Se", 0.3219, 0.3006, 0.1262], ["W", 0.8252, 0.969, 0.0633], ["Se", 0.4942, 0.6358, 0.0023], ["Se", 0.4925, 0.636, 0.127], ["W", 0.6583, 0.1355, 0.0641], ["Se", 0.3256, 0.8027, 0.0014], ["Se", 0.3254, 0.8023, 0.1269], ["W", 0.8254, 0.4693, 0.0639], ["Se", 0.4908, 0.1351, 0.0022], ["Se", 0.4919, 0.1355, 0.1271], ["W", 0.9926, 0.803, 0.0638], ["Se", 0.6576, 0.4681, 0.0016], ["Se", 0.6595, 0.4691, 0.1268], ["W", 0.9911, 0.3019, 0.0636], ["Se", 0.6578, 0.9691, 0.001], ["Se", 0.6584, 0.968, 0.1257], ["Si", 0.7664, 0.1642, 0.4983], ["O", 0.2853, 0.8724, 0.6498], ["Si", 0.3853, 0.9639, 0.4285], ["O", 0.5652, 0.4679, 0.6006], ["Si", 0.4591, 0.371, 0.5596], ["Si", 0.8316, 0.1416, 0.695], ["In", 0.793, 0.6071, 0.7166], ["O", 0.6037, 0.4178, 0.3065], ["O", 0.1574, 0.4969, 0.707], ["Si", 0.9638, 0.1962, 0.5879], ["O", 0.3213, 0.7359, 0.3449], ["In", 0.6931, 0.4529, 0.4654], ["O", 0.35, 0.2178, 0.8048], ["O", 0.0721, 0.3205, 0.2365], ["O", 0.7053, 0.7381, 0.5888], ["Si", 0.7203, 0.3291, 0.7307], ["In", 0.6954, 0.371, 0.8529], ["O", 0.6705, 0.9999, 0.5021], ["O", 0.9866, 0.7578, 0.4432], ["O", 0.304, 0.8164, 0.5546], ["O", 0.3661, 0.4388, 0.5403], ["O", 0.531, 0.0365, 0.405], ["O", 0.6634, 0.3379, 0.3899], ["O", 0.0341, 0.6611, 0.8218], ["O", 0.8347, 0.4222, 0.3106], ["O", 0.9577, 0.0519, 0.5851], ["Si", 0.6747, 0.8704, 0.4788], ["O", 0.7213, 0.8876, 0.4186], ["O", 0.1203, 0.8403, 0.2986], ["O", 0.8259, 0.6193, 0.6363], ["O", 0.9518, 0.9767, 0.2424], ["O", 0.4743, 0.0494, 0.596], ["In", 0.7276, 0.7225, 0.3803], ["O", 0.1327, 0.0538, 0.518], ["O", 0.7365, 0.2073, 0.7066], ["O", 0.5162, 0.8506, 0.8674], ["O", 0.7282, 0.0753, 0.8287], ["Si", 0.7282, 0.446, 0.3439], ["Si", 0.3998, 0.753, 0.7592], ["O", 0.5418, 0.8898, 0.7688], ["O", 0.538, 0.2514, 0.898], ["O", 0.9565, 0.8219, 0.5611], ["In", 0.3318, 0.0804, 0.641], ["O", 0.3749, 0.5907, 0.8998], ["O", 0.8811, 0.2137, 0.542], ["In", 0.3831, 0.5886, 0.3318], ["O", 0.0139, 0.7358, 0.7115], ["O", 0.1078, 0.4213, 0.3277], ["In", 0.6088, 0.5719, 0.2572], ["Si", 0.0508, 0.988, 0.5684], ["O", 0.5803, 0.5132, 0.7753], ["O", 0.1374, 0.5821, 0.8954], ["O", 0.8482, 0.8565, 0.3209], ["O", 0.376, 0.2217, 0.5832], ["O", 0.0976, 0.27, 0.4088], ["O", 0.0817, 0.4743, 0.803], ["O", 0.0346, 0.9998, 0.3966], ["O", 0.8007, 0.735, 0.7771], ["O", 0.0842, 0.6238, 0.5998], ["O", 0.2295, 0.1423, 0.8926], ["In", 0.4444, 0.5551, 0.4655], ["Si", 0.4662, 0.693, 0.856], ["O", 0.6338, 0.2845, 0.7825], ["Si", 0.2674, 0.6846, 0.4036], ["O", 0.9384, 0.1771, 0.7427], ["O", 0.1072, 0.6267, 0.4038], ["O", 0.7542, 0.9806, 0.6924], ["O", 0.0994, 0.6592, 0.5], ["In", 0.4976, 0.2397, 0.263], ["Si", 0.5698, 0.9706, 0.8244], ["O", 0.8223, 0.1231, 0.3401], ["Si", 0.1477, 0.3126, 0.3535], ["O", 0.0788, 0.5689, 0.2532], ["O", 0.8437, 0.687, 0.2513], ["O", 0.865, 0.4682, 0.7394], ["O", 0.2342, 0.5601, 0.5429], ["O", 0.8786, 0.486, 0.4511], ["O", 0.8851, 0.415, 0.8722], ["Si", 0.6761, 0.6238, 0.8146], ["O", 0.5121, 0.3431, 0.5069], ["In", 0.0517, 0.763, 0.6346], ["Si", 0.8014, 0.7509, 0.539], ["O", 0.8175, 0.6062, 0.3576], ["O", 0.829, 0.1896, 0.4417], ["In", 0.4816, 0.1445, 0.5294], ["In", 0.9124, 0.0844, 0.4039], ["O", 0.2944, 0.5296, 0.2584], ["In", 0.4615, 0.3299, 0.7436], ["O", 0.3726, 0.648, 0.8047], ["In", 0.3208, 0.9122, 0.3187], ["In", 0.7092, 0.186, 0.3788], ["Si", 0.305, 0.5203, 0.6904], ["O", 0.3677, 0.1298, 0.7137], ["O", 0.9136, 0.9267, 0.8574], ["O", 0.27, 0.9574, 0.3894], ["O", 0.4877, 0.0697, 0.2907], ["O", 0.6362, 0.3835, 0.6965], ["O", 0.307, 0.3746, 0.3369], ["O", 0.7498, 0.1096, 0.2254], ["Si", 0.2543, 0.4561, 0.5763], ["Si", 0.2062, 0.1334, 0.8318], ["O", 0.9109, 0.2102, 0.6427], ["Si", 0.3909, 0.8831, 0.6055], ["Si", 0.1293, 0.4672, 0.2673], ["O", 0.5778, 0.653, 0.3242], ["Si", 0.0249, 0.5266, 0.8493], ["O", 0.3465, 0.0257, 0.4767], ["O", 0.4689, 0.0301, 0.8271], ["O", 0.1292, 0.9792, 0.6189], ["O", 0.5364, 0.7407, 0.4938], ["In", 0.1296, 0.9555, 0.4533], ["O", 0.3262, 0.5113, 0.6307], ["In", 0.0784, 0.6126, 0.7437], ["O", 0.1217, 0.3128, 0.5833], ["Si", 0.6831, 0.6083, 0.623], ["O", 0.6018, 0.6874, 0.8466], ["O", 0.8047, 0.8663, 0.5032], ["Si", 0.8305, 0.8254, 0.2591], ["O", 0.4876, 0.8244, 0.6155], ["O", 0.7546, 0.5774, 0.8533], ["O", 0.2805, 0.7906, 0.7554], ["O", 0.7462, 0.6028, 0.5203], ["In", 0.969, 0.635, 0.2942], ["O", 0.6758, 0.2361, 0.5032], ["O", 0.1042, 0.1911, 0.8157], ["In", 0.1254, 0.3424, 0.7648], ["O", 0.3451, 0.8085, 0.442], ["Si", 0.1751, 0.6638, 0.5503], ["In", 0.2613, 0.3183, 0.2554], ["O", 0.2613, 0.127, 0.2637], ["O", 0.0828, 0.1784, 0.3141], ["In", 0.0683, 0.9833, 0.321], ["O", 0.416, 0.6781, 0.7082], ["O", 0.598, 0.5521, 0.4269], ["O", 0.1546, 0.9765, 0.8098], ["In", 0.3303, 0.0005, 0.7736], ["O", 0.4558, 0.386, 0.2286], ["In", 0.9665, 0.7971, 0.8283], ["O", 0.6849, 0.7739, 0.2332], ["O", 0.3104, 0.3999, 0.7227], ["O", 0.6343, 0.6429, 0.6764], ["In", 0.6165, 0.8103, 0.6603], ["O", 0.3196, 0.5746, 0.4112], ["In", 0.8851, 0.0478, 0.811], ["In", 0.9078, 0.1336, 0.2688], ["O", 0.6953, 0.3004, 0.2312], ["Si", 0.0098, 0.6307, 0.4498], ["H", 0.7589, 0.3539, 0.2598], ["H", 0.2272, 0.0696, 0.2342], ["H", 0.6706, 0.0276, 0.2361], ["H", 0.7114, 0.2206, 0.2274], ["H", 0.0953, 0.5496, 0.9277], ["H", 0.3261, 0.189, 0.8998], ["H", 0.4999, 0.1661, 0.8799], ["H", 0.2834, 0.5784, 0.8996]]}, "structure_after_r2scan": {"lattice_angstrom": [[11.424, 0.0, 0.0], [-5.712, 9.894, 0.0], [0.0, 0.0, 26.58]], "sites_fractional": [["W", 0.1413, 0.6226, 0.0683], ["Se", 0.8062, 0.2871, 0.005], ["Se", 0.8104, 0.2891, 0.1303], ["W", 0.308, 0.9556, 0.0694], ["Se", 0.9741, 0.6216, 0.0051], ["Se", 0.9744, 0.6218, 0.1311], ["W", 0.1386, 0.1203, 0.0677], ["Se", 0.8077, 0.788, 0.0052], ["Se", 0.8101, 0.79, 0.1305], ["W", 0.309, 0.4563, 0.0686], ["Se", 0.9733, 0.1207, 0.0044], ["Se", 0.9729, 0.1216, 0.1307], ["W", 0.4747, 0.7878, 0.0689], ["Se", 0.1426, 0.4552, 0.0057], ["Se", 0.1406, 0.4555, 0.1304], ["W", 0.474, 0.2887, 0.0694], ["Se", 0.1425, 0.955, 0.0054], ["Se", 0.14, 0.9551, 0.1315], ["W", 0.6422, 0.6222, 0.0689], ["Se", 0.3083, 0.2888, 0.0058], ["Se", 0.3018, 0.2859, 0.1307], ["W", 0.8073, 0.9549, 0.0679], ["Se", 0.4768, 0.6225, 0.0063], ["Se", 0.4752, 0.6215, 0.132], ["W", 0.641, 0.1213, 0.0689], ["Se", 0.3092, 0.7902, 0.006], ["Se", 0.3074, 0.7875, 0.1318], ["W", 0.8082, 0.455, 0.0681], ["Se", 0.4738, 0.1219, 0.0066], ["Se", 0.4751, 0.1229, 0.1325], ["W", 0.9753, 0.7886, 0.068], ["Se", 0.6399, 0.4542, 0.0058], ["Se", 0.6433, 0.4563, 0.1313], ["W", 0.9744, 0.2878, 0.0675], ["Se", 0.6398, 0.9547, 0.0054], ["Se", 0.6408, 0.9536, 0.1312], ["Si", 0.7823, 0.1767, 0.5011], ["O", 0.2928, 0.8677, 0.6417], ["Si", 0.4062, 0.9987, 0.4129], ["O", 0.5755, 0.4713, 0.6007], ["Si", 0.4703, 0.3738, 0.5594], ["Si", 0.8359, 0.1437, 0.696], ["In", 0.8128, 0.6114, 0.7139], ["O", 0.5899, 0.4057, 0.3055], ["O", 0.1693, 0.5001, 0.7075], ["Si", 0.9774, 0.2061, 0.5909], ["O", 0.3207, 0.7424, 0.3343], ["In", 0.6999, 0.4729, 0.4644], ["O", 0.3457, 0.2006, 0.8012], ["O", 0.0532, 0.3085, 0.2378], ["O", 0.7131, 0.7426, 0.5887], ["Si", 0.7316, 0.3338, 0.7326], ["In", 0.7014, 0.3741, 0.8565], ["O", 0.6853, 0.0128, 0.504], ["O", 0.0142, 0.7704, 0.4523], ["O", 0.3109, 0.8181, 0.5454], ["O", 0.3775, 0.4417, 0.5411], ["O", 0.5609, 0.0691, 0.3994], ["O", 0.6401, 0.346, 0.3984], ["O", 0.0386, 0.659, 0.821], ["O", 0.8134, 0.4018, 0.3262], ["O", 0.974, 0.0634, 0.5862], ["Si", 0.6803, 0.8807, 0.4791], ["O", 0.7257, 0.8992, 0.4192], ["O", 0.1055, 0.8315, 0.2981], ["O", 0.8367, 0.6231, 0.6339], ["O", 0.9464, 0.9718, 0.2431], ["O", 0.4799, 0.0473, 0.5877], ["In", 0.7132, 0.7296, 0.3785], ["O", 0.1501, 0.0625, 0.5194], ["O", 0.7402, 0.2096, 0.7064], ["O", 0.5157, 0.8507, 0.868], ["O", 0.7316, 0.0787, 0.832], ["Si", 0.7022, 0.4402, 0.3488], ["Si", 0.4115, 0.758, 0.7594], ["O", 0.5521, 0.895, 0.7701], ["O", 0.5372, 0.2529, 0.8976], ["O", 0.9659, 0.8332, 0.5616], ["In", 0.348, 0.0804, 0.6387], ["O", 0.3859, 0.5861, 0.898], ["O", 0.8925, 0.2244, 0.5464], ["In", 0.3716, 0.5867, 0.325], ["O", 0.0296, 0.7354, 0.7068], ["O", 0.1026, 0.4162, 0.3284], ["In", 0.6057, 0.5674, 0.2565], ["Si", 0.0659, 0.9981, 0.5695], ["O", 0.5575, 0.4958, 0.7878], ["O", 0.1484, 0.5867, 0.8951], ["O", 0.8435, 0.8592, 0.322], ["O", 0.3879, 0.2249, 0.5829], ["O", 0.1139, 0.2728, 0.4085], ["O", 0.0906, 0.4742, 0.8041], ["O", 0.0342, 0.9946, 0.3973], ["O", 0.799, 0.7176, 0.7755], ["O", 0.0815, 0.6283, 0.5857], ["O", 0.2304, 0.133, 0.8912], ["In", 0.4338, 0.5716, 0.4646], ["Si", 0.4747, 0.6956, 0.8558], ["O", 0.647, 0.2911, 0.7844], ["Si", 0.2707, 0.7052, 0.3937], ["O", 0.939, 0.1775, 0.7446], ["O", 0.108, 0.6485, 0.3913], ["O", 0.7562, 0.9833, 0.6895], ["O", 0.1282, 0.6321, 0.4851], ["In", 0.4911, 0.2368, 0.2533], ["Si", 0.5733, 0.9731, 0.8262], ["O", 0.8313, 0.1387, 0.344], ["Si", 0.1494, 0.3095, 0.3513], ["O", 0.0451, 0.5482, 0.2574], ["O", 0.8355, 0.6803, 0.2555], ["O", 0.8796, 0.4698, 0.7381], ["O", 0.2575, 0.5683, 0.5433], ["O", 0.8837, 0.4977, 0.4442], ["O", 0.8924, 0.4176, 0.8731], ["Si", 0.6756, 0.6192, 0.8161], ["O", 0.5246, 0.3492, 0.5068], ["In", 0.0636, 0.764, 0.6297], ["Si", 0.8118, 0.7603, 0.5391], ["O", 0.7974, 0.6031, 0.3588], ["O", 0.8539, 0.2073, 0.446], ["In", 0.4895, 0.1486, 0.522], ["In", 0.9204, 0.0907, 0.4037], ["O", 0.273, 0.5246, 0.2541], ["In", 0.47, 0.3283, 0.745], ["O", 0.3818, 0.6506, 0.804], ["In", 0.3115, 0.9091, 0.3026], ["In", 0.7484, 0.2351, 0.385], ["Si", 0.317, 0.523, 0.6918], ["O", 0.3887, 0.1306, 0.7113], ["O", 0.9136, 0.9231, 0.8565], ["O", 0.3005, 0.9973, 0.3711], ["O", 0.466, 0.0506, 0.2642], ["O", 0.6496, 0.395, 0.6998], ["O", 0.3044, 0.3751, 0.3299], ["O", 0.7375, 0.1074, 0.2297], ["Si", 0.2711, 0.4624, 0.5779], ["Si", 0.2042, 0.1227, 0.8309], ["O", 0.9254, 0.2184, 0.646], ["Si", 0.3986, 0.8816, 0.5969], ["Si", 0.1091, 0.4554, 0.2675], ["O", 0.5661, 0.6453, 0.3232], ["Si", 0.0333, 0.5271, 0.8503], ["O", 0.3611, 0.0538, 0.4629], ["O", 0.4723, 0.0322, 0.8271], ["O", 0.1429, 0.9849, 0.6193], ["O", 0.5368, 0.7563, 0.4935], ["In", 0.146, 0.9725, 0.4522], ["O", 0.3431, 0.5183, 0.6321], ["In", 0.0909, 0.6157, 0.745], ["O", 0.1349, 0.3233, 0.5864], ["Si", 0.693, 0.6122, 0.6225], ["O", 0.6172, 0.7035, 0.8451], ["O", 0.8081, 0.8706, 0.5029], ["Si", 0.8252, 0.8213, 0.2602], ["O", 0.4949, 0.8228, 0.6092], ["O", 0.7623, 0.5833, 0.8558], ["O", 0.2913, 0.7936, 0.7537], ["O", 0.7626, 0.6119, 0.5218], ["In", 0.9556, 0.6268, 0.3024], ["O", 0.6906, 0.2467, 0.5043], ["O", 0.1072, 0.187, 0.8153], ["In", 0.1315, 0.3411, 0.7653], ["O", 0.3511, 0.8387, 0.4274], ["Si", 0.1863, 0.6627, 0.541], ["In", 0.2514, 0.3168, 0.248], ["O", 0.249, 0.1257, 0.259], ["O", 0.0746, 0.1712, 0.3155], ["In", 0.0688, 0.9838, 0.3203], ["O", 0.4288, 0.6829, 0.7082], ["O", 0.5954, 0.5716, 0.4311], ["O", 0.15, 0.9658, 0.8088], ["In", 0.3335, 0.002, 0.7736], ["O", 0.4514, 0.3885, 0.2253], ["In", 0.9622, 0.7875, 0.8311], ["O", 0.6795, 0.7698, 0.2344], ["O", 0.3192, 0.4001, 0.7231], ["O", 0.6466, 0.6474, 0.6762], ["In", 0.6194, 0.8099, 0.658], ["O", 0.3205, 0.595, 0.4065], ["In", 0.8875, 0.051, 0.8139], ["In", 0.8942, 0.1221, 0.2711], ["O", 0.7015, 0.3082, 0.235], ["Si", 0.0233, 0.6361, 0.4446], ["H", 0.7514, 0.3478, 0.2669], ["H", 0.2093, 0.0683, 0.2296], ["H", 0.6498, 0.0403, 0.2426], ["H", 0.7169, 0.2272, 0.2294], ["H", 0.1101, 0.5814, 0.928], ["H", 0.3263, 0.1858, 0.8994], ["H", 0.5016, 0.1669, 0.8799], ["H", 0.2938, 0.5716, 0.8997]]}, "definitions": "The barrier for holes is the channel's valence edge less the insulator's, and that for electrons is the insulator's conduction edge less the channel's. By our own rule, the glass's valence edge passes over one filled level for every 20 anions, which in oxides usually puts it 0.2 to 0.7 eV under the highest, and with nitrogen can put it further. Its conduction edge passes over up to as many empty levels that are spread over fewer than ten atoms.", "run_times": ["r²SCAN and HSE06 on the channel in our DFT code, 2 runs (3 to 12 atoms): 24 to 45 s each on 16 vCPUs (AMD EPYC, Intel Xeon).", "melt, quench and vibrations of the glass with PET-MAD, 6 runs (121 atoms): 1,505 to 3,036 s each on 4 vCPUs (AMD EPYC, Intel Xeon).", "r²SCAN relaxation of the glass in our DFT code, 6 runs (121 atoms): 483 to 802 s each on 16 vCPUs (AMD EPYC, Intel Xeon).", "levels of the glass in our DFT code, once with HSE06 and twice with dielectric-dependent PBE0, 6 runs (121 atoms): 249 to 633 s each on 16 vCPUs (AMD EPYC, Intel Xeon).", "melt and quench of the film with PET-MAD, 16 runs (155 atoms): 1,065 to 4,003 s each on 4 vCPUs (AMD EPYC, Intel Xeon).", "relaxation of the sheet on the film with PET-MAD and D3, 16 runs (191 atoms): 547 to 1,160 s each on 4 vCPUs (AMD EPYC).", "r²SCAN+rVV10 relaxation of the stack in our DFT code, 16 runs (191 atoms): 89 to 227 s each on 16 vCPUs (AMD EPYC)."]}